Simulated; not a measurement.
{"formula": "Al2(SeO4)3", "space_group": "R-3", "property": "refractive index and optical absorption", "method": {"name": "r²SCAN by independent particles, moved to HSE06's gap, without excitons, local fields, phonons or spin–orbit coupling", "program": "dft", "known_error": "In our tests on 54 crystals with direct gaps over 1.2 eV, it missed the refractive index measured below the gap by 3% on average, while Abbe numbers were about a quarter too high, and absorption near the edge was often only half the measured."}, "notes": ["The remaining notes are on the crystal's structure and ground state.", "The gap in r²SCAN is typically 20 to 30% too narrow, by our tests."], "caution": "The crystal's structure or ground state is in some doubt; see the notes after the results.", "structure": {"cell": {"a": 8.309, "c": 22.288}, "sites": [["Al", "6c", 0, 0, 0.1422], ["Al", "6c", 0, 0, 0.3514], ["Se", "18f", 0.0024, 0.2871, 0.7489], ["O", "18f", 0.0151, 0.8164, 0.1872], ["O", "18f", 0.0343, 0.1914, 0.0886], ["O", "18f", 0.0895, 0.2149, 0.3998], ["O", "18f", 0.0928, 0.2156, 0.6969]], "relaxed_in": "r²SCAN", "starting_structure": "a calculated one from the Materials Project"}, "values": {"refractive_index_at_long_wavelengths": 1.68, "electronic_permittivity": 2.83, "refractive_index_at_589_nm": 1.7, "birefringence_at_long_wavelengths": 0.002, "birefringence_at_589_nm": 0.002, "abbe_number": 54, "onset_of_direct_absorption_at_1_per_μm_eV": 6.33, "onset_above_band_gap_eV": 0.64, "onset_of_direct_absorption_at_10_per_μm_eV": 6.73, "direct_absorption_at_589_nm_per_μm": 0, "efficiency_of_an_ideal_solar_cell_0.5_μm_thick_by_direct_absorption_percent": 0.0}, "ground_state": {"method": "r²SCAN", "program": "dft", "energy_above_hull_meV_per_atom": 0, "magnetic_order": "none"}, "notes_on_the_results": {"notes": ["Every transition is moved up by 1.33 eV, which makes the least direct gap 5.70 eV, as in HSE06. That is also its band gap, to within 0.02 eV.", "The transition across r²SCAN's least direct gap, at Γ, is forbidden or nearly so: its Kane energy 2|p|²/m is under 0.01 eV. The first transition at that point whose mean Kane energy is 1 eV or more lies 0.88 eV higher.", "Direct absorption that is under 1 per μm, but can still matter in a thick piece, begins at the least direct gap of 5.70 eV.", "Some polarisation reaches 1 per μm at 6.29 eV, and at 6.40 eV all of them do, a spread of 0.10 eV. By axis, it is first reached at 6.29 eV across c and 6.40 eV along c.", "Up to 13 eV, the mean ε₂, smoothed, has peaks of 2.4 at 7.7 eV, 3.2 at 11.2 eV and 3.7 at 12.5 eV.", "The onsets share the error of HSE06's gap. In our tests on crystals other than halides to which it gave 4 to 6 eV, HSE06 missed 14 measured band gaps by 0.4 eV on average, nearly always too narrow, and 28 edges of absorption by as much, either way.", "The remaining notes are on the crystal's structure and ground state.", "Learned potentials relaxed some other structures of this formula and put them higher, and DFT didn't calculate them, so one may still be lower."]}, "run_times": {"this_property": ["HSE06 single point with band energies (34 atoms, 16 k-points, bands at 3 k-points): 28 s on 16 vCPUs (AMD EPYC).", "r²SCAN single point with independent-particle optics, 2 runs (34 atoms, 50 k-points): 13 s (1 k-point for the optics, 57 empty bands) and 3.0 min (98 empty bands) on 16 vCPUs (AMD EPYC).", "Together these used 59 vCPU-minutes."]}}